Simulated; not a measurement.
{"formula": "Ba3ZrTi2O9", "space_group": "P-3m1", "property": "relaxed structure and formation energy", "method": {"name": "r²SCAN", "program": "dft", "known_error": "On oxides and halides in our tests, it missed measured formation enthalpies by 0.07 eV per atom and volumes by 1% on average. Its competing phases and elements may have used any of our builds. Put on one zero, their energies agreed within 0.13 meV per atom in nine of ten, but about one magnetic run in fifty ended in another state."}, "notes": ["The hull is built from a list of measured and predicted phases of these elements, in the same method. Most of those were relaxed by a learned potential and then loosely by DFT, which in a few left the potential's cell as it was.", "In our tests the cohesive energies of 22 transition metals missed by 0.4 eV per atom on average, and a compound carries its elements' errors in proportion.", "A label such as Ba1 counts that element's sites, in the structure's order.", "Our list of phases has no other structure of this formula, so none was compared.", "The gap in r²SCAN is typically 20 to 30% too narrow, by our tests."], "caution": "Some of these results are doubtful; see the notes after them.", "values": {"formation_energy_eV_per_atom": -3.465, "energy_above_hull_meV_per_atom": 6, "cohesive_energy_eV_per_atom": 6.58, "band_gap_eV": 2.55, "gap_is_direct": false, "least_direct_gap_eV": 2.71, "density_g_per_cm3": 6.14, "volume_Å3_per_atom": 13.4, "magnetic_order": "none", "dimensions_of_bonding": 3, "is_polar": false, "nearest_neighbours_Å": {"Ti–O": 1.98, "Zr–O": 2.1, "Ba–O": 2.84}, "neighbours": {"Ba1": "12 O (6 at 2.86 and 6 at 2.87 Å) [BaO₁₂ cuboctahedron]", "Ba2": "12 O (3 at 2.84, 6 at 2.87 and 3 at 2.92 Å) [BaO₁₂ cuboctahedron]", "Zr": "6 O at 2.10 Å [ZrO₆ octahedron]", "Ti": "6 O (3 at 1.98 and 3 at 2.01 Å) [TiO₆ octahedron]", "O1": "2 Ti at 2.01 Å (180° apart) and 4 Ba (2 at 2.84 and 2 at 2.87 Å)", "O2": "1 Ti at 1.98 Å, 1 Zr at 2.10 Å (Ti–O–Zr 180°) and 4 Ba (1 at 2.86, 2 at 2.87 and 1 at 2.92 Å)"}, "shortest_distances_of_other_pairs_Å": {"Ba–Ti": 3.45, "Ba–Zr": 3.52}, "lowest_mixture_of_other_formulas": [{"formula": "BaTiO3", "space_group": "R3m", "share_of_atoms": 0.667, "formation_energy_eV_per_atom": -3.408, "structure_is_from": "the Materials Project"}, {"formula": "BaZrO3", "space_group": "Pm-3m", "share_of_atoms": 0.333, "formation_energy_eV_per_atom": -3.596, "structure_is_from": "the Materials Project"}], "energy_above_that_mixture_meV_per_atom": 6}, "structure": {"cell": {"a": 5.742, "c": 7.042}, "sites": [["Ba", "1a", 0, 0, 0], ["Ba", "2d", "1/3", "2/3", 0.3275], ["Zr", "1b", 0, 0, 0.5], ["Ti", "2d", "1/3", "2/3", 0.8375], ["O", "3e", 0.5, 0, 0], ["O", "6i", 0.1719, 0.8281, 0.674]], "relaxed_in": "r²SCAN", "before_relaxation": {"source": "a calculated one from the Alexandria database", "space_group": "P-3m1", "cell": {"a": 5.804, "c": 7.118}, "sites": [["Ba", "1a", 0, 0, 0], ["Ba", "2d", "1/3", "2/3", 0.3272], ["Zr", "1b", 0, 0, 0.5], ["Ti", "2d", "1/3", "2/3", 0.8377], ["O", "3e", 0.5, 0, 0], ["O", "6i", 0.1721, 0.8279, 0.6742]]}}, "notes_on_the_results": {"notes": ["A learned potential took the relaxation's first steps, and DFT finished it. Its relaxation looked for no distortion of lower symmetry, except any that an order of spins or orbitals brings. A separate calculation of its harmonic phonons, in the same method, gave an imaginary mode. That may mean that the crystal would distort at 0 K. These values are for the structure as given.", "Through its 12 O, Ba1 shares faces with 6 Ba, 2 Zr and 6 Ti, and corners with 12 Ba. Through its 12 O, Ba2 shares faces with 6 Ba, 3 Zr and 5 Ti, and corners with 12 Ba. Through its 6 O, Zr shares faces with 8 Ba, and corners with 6 Ti. Through its 6 O, Ti shares faces with 8 Ba, and corners with 3 Zr and 3 Ti (Ti–O–Ti 180°).", "The formation energy is relative to bcc Ba, ω-Zr (lower in r²SCAN than its usual form), ω-Ti (lower in r²SCAN than its usual form) and O₂ molecules.", "No moments survive from a start with parallel spins.", "The band gap is indirect, from A to Γ. The least direct gap lies at Γ."]}, "run_times": {"relaxation_and_ground_state": ["The learned potential PET-MAD, first guess at the structure, which DFT may not use (15 atoms): 16 s on 4 vCPUs (AMD EPYC).", "r²SCAN single point, 2 runs (15 atoms): 12 s (4×4×4 k-mesh, spin-polarised) and 14 s (243 k-points) on 4 vCPUs (AMD EPYC).", "r²SCAN relaxation (15 atoms, 4×4×4 k-mesh, 5 steps): 14 s on 4 vCPUs (AMD EPYC).", "r²SCAN single point with band energies, 2 runs (15 atoms, 4×4×4 k-mesh): 9 s (bands at 7 k-points) and 11 s (bands at 39 k-points) on 4 vCPUs (AMD EPYC).", "Together these used 5.1 vCPU-minutes."]}}